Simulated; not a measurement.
{"formula": "MnIr4Ga3", "space_group": "Pmmm", "property": "Mössbauer parameters", "of": {"nucleus": "193Ir"}, "method": {"name": "r²SCAN", "program": "dft", "known_error": "These runs use the DFT code's usual PAW data, as the ground state did."}, "notes": ["The hyperfine field rests on the calculated magnetic order, leaves out its orbital and dipolar parts, which can be as large, and isn't given as a value. It has hardly been tested at this nucleus, and may be several times off.", "Spin–orbit coupling is left out, which can move the gradients at and beside Ir. In our tests it moved some heavy elements' by next to nothing, and Bi's in Bi₂Se₃ by over half.", "The gradients are those of the magnetic state, whose order, uneven filling of the orbitals or slight distortion can give a site a gradient or an asymmetry that the structure's symmetry forbids.", "Where the asymmetry is near 1, the signs and Vzz's axis say little.", "A range runs over a site's atoms, which the magnetic state makes differ.", "The remaining notes are on the crystal's structure and ground state.", "r²SCAN can give a metal moments that are too large, or that the real one lacks, and can choose the wrong order."], "caution": "Some of these results are doubtful; see the notes after them.", "structure": {"cell": {"a": 3.027, "b": 4.285, "c": 8.553}, "sites": [["Mn", "1a", 0, 0, 0], ["Ir", "1f", 0.5, 0.5, 0], ["Ir", "1h", 0.5, 0.5, 0.5], ["Ir", "2s", 0.5, 0, 0.2573], ["Ga", "1c", 0, 0, 0.5], ["Ga", "2r", 0, 0.5, 0.2448]], "relaxed_in": "r²SCAN", "starting_structure": "a calculated one from the Alexandria database"}, "values": {"sites": {"Ir1": {"isomer_shift_mm_per_s": -0.7, "quadrupole_splitting_mm_per_s": 1.3, "Vzz_1e21_V_per_m2": 8.1, "asymmetry": 0.49, "Vzz_axis": "along c", "contact_hyperfine_field_T": null}, "Ir2": {"isomer_shift_mm_per_s": {"from": -1.3, "to": -1.28}, "quadrupole_splitting_mm_per_s": 0.64, "Vzz_1e21_V_per_m2": 4.16, "asymmetry": {"from": 0.06, "to": 0.09}, "Vzz_axis": "along a", "contact_hyperfine_field_T": null}, "Ir3": {"isomer_shift_mm_per_s": -1.02, "quadrupole_splitting_mm_per_s": {"from": -0.54, "to": -0.5}, "Vzz_1e21_V_per_m2": {"from": -3.14, "to": -2.89}, "asymmetry": {"from": 0.88, "to": 0.9}, "Vzz_axis": "along c", "contact_hyperfine_field_T": null}}, "mean_isomer_shift_mm_per_s": -1.01}, "ground_state": {"method": "r²SCAN", "program": "dft", "energy_above_hull_meV_per_atom": 9, "magnetic_order": "antiferromagnetic"}, "notes_on_the_results": {"notes": ["The parameters are for atoms at rest. Velocities are for the γ ray of 73 keV. The splitting has the sign of eQVzz, for the ground level's tabulated quadrupole moment Q of +751 mb (Stone, IAEA, INDC(NDS)-0833, 2021). A site's number counts its element's sites in the structure's order.", "At Ir1, a coarser mesh of k-points changes the quadrupole splitting by 0.10 mm/s.", "At Ir1 the calculation gives a contact hyperfine field of zero.", "At Ir2, a coarser mesh of k-points changes the quadrupole splitting by 0.05 mm/s.", "At Ir2 the calculation gives a contact hyperfine field of zero.", "At Ir3, a coarser mesh of k-points changes the quadrupole splitting by 0.06 mm/s.", "At Ir3 the calculation gives a contact hyperfine field of size 35.4 to 43.2 T.", "By Löwdin's projections in the DFT code, Ir1's d orbitals hold 8.17 electrons, and dxy + dx²−y² − (dxz + dyz)/2 − dz² is +0.04, with z along the axis of Vzz; Ir2's d orbitals hold 8.14 electrons, and dxy + dx²−y² − (dxz + dyz)/2 − dz² is 0.00, with z along the axis of Vzz; Ir3's d orbitals hold 8.16 electrons, and dxy + dx²−y² − (dxz + dyz)/2 − dz² is −0.02, with z along the axis of Vzz. These counts move charge from anions to cations, so they compare only between sites with like neighbours, and to about 0.03 electron. A positive imbalance makes Vzz more positive, but uneven p orbitals, which aren't counted, often outweigh it.", "The isomer shift is against Ir metal, from the density at the nucleus by a straight line that is fitted to the measured shifts of 7 sites. So few sites make the known error itself unsure, and five of them are complex ions, which we calculated in salts of our own choice.", "The remaining notes are on the crystal's structure and ground state.", "The crystal lies 9 meV per atom above another structure of this formula, one built by analogy with a form of MnRu₄Ga₃, in space group I4/mmm."]}, "run_times": {"this_property": ["r²SCAN single point with electric field gradients (32 atoms, 216 k-points, spin-polarised): 5.0 min on 16 vCPUs (Intel Xeon).", "r²SCAN single point with electric field gradients on a coarser k-mesh as a check (32 atoms, 112 k-points, spin-polarised): 3.1 min on 16 vCPUs (Intel Xeon).", "r²SCAN single point (32 atoms, 192 k-points, spin-polarised): 3.0 min on 16 vCPUs (AMD EPYC).", "Together these used 3.0 vCPU-hours."]}}